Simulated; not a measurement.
{"formula": "Zr2TiC2", "space_group": "C2/m", "property": "plasma frequency and Fermi velocity", "method": {"name": "r²SCAN", "program": "The DFT code and BoltzTraP2 26.3.1", "known_error": "In our tests on 28 metals, its plasma frequencies missed the measured ones by 13% in the median and were mostly too high, most of all in the magnets Fe and FeSn, at 1.7 and 2.6 times the measured."}, "notes": ["BoltzTraP2 interpolated the bands from 1020 irreducible k-points. The sums over the Fermi surface are at 300 K, without spin–orbit coupling. The plasma frequency is Drude's, unscreened. All electrons are taken to have one mean free path λ, which isn't calculated. Correlations that make electrons heavier are left out."], "values": {"plasma_frequency_eV": 3.17, "rms_fermi_velocity_1e5_m_per_s": 4.06, "resistivity_times_mean_free_path_1e-16_ohm_m2": 20.9, "lowest_plasma_frequency_eV": 2.27, "highest_plasma_frequency_eV": 4.02, "resistivity_times_mean_free_path_along_best_axis_1e-16_ohm_m2": 14.2, "resistivity_times_mean_free_path_along_worst_axis_1e-16_ohm_m2": 38.9}, "structure": {"cell": {"a": 10.416, "b": 4.702, "c": 6.445, "beta": 112.71}, "sites": [["Zr", "4i", 0.0168, 0, 0.2513], ["Zr", "4i", 0.3315, 0, 0.9128], ["Ti", "4i", 0.3479, 0, 0.4032], ["C", "4i", 0.1717, 0, 0.091], ["C", "4i", 0.4962, 0, 0.7347]], "relaxed_in": "r²SCAN", "starting_structure": "a calculated one from the Alexandria database"}, "ground_state": {"method": "r²SCAN", "program": "dft", "energy_above_hull_meV_per_atom": 65, "magnetic_order": "none"}, "notes_on_the_results": {"notes": ["The plasma frequency is 4.02 eV at 3° from a, 2.97 along b and 2.27 at 3° from the normal to the ab plane, with a root mean square of 3.17. On their own k-mesh, these sums have 0.34 states per eV and atom at the Fermi level.", "The resistivity times λ is 14.2 × 10⁻¹⁶ Ω m² at 2° from a, 20.9 along b and 38.9 at 2° from the normal to the ab plane, with a harmonic mean of 20.9."]}, "run_times": {"this_property": ["r²SCAN single point with band energies, 5 runs (10 atoms, 288 k-points): from 9 s (bands at 138 k-points) to 20 s (bands at 1,020 k-points) on 16 vCPUs (AMD EPYC), summing to 73 s.", "BoltzTraP2, band interpolation and Boltzmann transport, 3 runs (10 atoms, 6 bands): from 3 s (138 irreducible k-points) to 6 s (1,020 irreducible k-points) on 4 vCPUs (Intel Xeon), summing to 12 s.", "Together these used 20 vCPU-minutes."]}}